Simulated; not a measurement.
{"formula": "BaNiC2", "space_group": "Amm2", "property": "elastic stiffness", "method": {"name": "r²SCAN, from the stresses under strains of about 1% with the atoms relaxed, at 0 K", "program": "dft", "known_error": "In our tests of r²SCAN on semiconductors and insulators without moments, the bulk modulus was typically 6% from the measured one (167 crystals), and the shear modulus 4%, mostly too high (57)."}, "notes": ["The constants are the independent ones, in Voigt's notation, with x along a and y in the plane of a and b.", "The first three moduli are a polycrystal's, as Hill's means of Reuss's and Voigt's bounds, and they give the sound speeds and the Debye temperature. The hydrostatic bulk modulus is a single crystal's, in the limit of zero pressure. The minimum conductivity is Cahill's estimate of what vibrations alone would carry in the same solid fully disordered, at high temperature, and isn't the crystal's.", "An elastically stable crystal can still have unstable vibrations.", "The remaining notes are on the crystal's structure and ground state.", "In an intermetallic compound, boride, carbide or silicide of a transition metal, the gap in r²SCAN can be too wide as well as too narrow."], "caution": "The crystal's structure or ground state is in some doubt; see the notes after the results.", "values": {"bulk_modulus_GPa": 95.1, "shear_modulus_GPa": 58.1, "young_modulus_GPa": 145, "poisson_ratio": 0.25, "elastically_stable": true, "elastic_constants_GPa": {"C11": 157, "C12": 44.8, "C13": 53.5, "C22": 214, "C23": 60.9, "C33": 174, "C44": 87.7, "C55": 44.8, "C66": 41.5}, "density_g_per_cm3": 5.8, "hydrostatic_bulk_modulus_GPa": 94.3, "bulk_modulus_bounds_GPa": [94.3, 95.9], "shear_modulus_bounds_GPa": [55.7, 60.5], "universal_anisotropy_index": 0.45, "bulk_over_shear_modulus": 1.64, "young_moduli_along_x_y_z_GPa": [137, 188, 146], "linear_compressibilities_along_x_y_z_per_TPa": [4.41, 2.78, 3.42], "longitudinal_sound_speed_km_per_s": 5.45, "transverse_sound_speed_km_per_s": 3.16, "mean_sound_speed_km_per_s": 3.51, "debye_temperature_K": 417, "minimum_lattice_thermal_conductivity_W_per_m_K": 1.0}, "structure": {"cell": {"a": 4.395, "b": 4.628, "c": 6.192}, "sites": [["Ba", "2a", 0, 0, 0], ["Ni", "2b", 0.5, 0, 0.3761], ["C", "4e", 0.5, 0.1431, 0.6822]], "relaxed_in": "r²SCAN", "starting_structure": "a calculated one from the Alexandria database"}, "ground_state": {"method": "r²SCAN", "program": "dft", "energy_above_hull_meV_per_atom": 51, "magnetic_order": "none"}, "notes_on_the_results": {"notes": ["The remaining notes are on the crystal's structure and ground state.", "Another structure of this formula, one from our own calculations in space group P4/nmm, lies 22 meV per atom below the crystal."]}, "run_times": {"this_property": ["r²SCAN relaxation in a fixed cell for the elastic constants, 6 runs (4 atoms, 6,137 k-points): from 90 s (5 steps) to 2.7 min (6 steps) on 16 vCPUs (AMD EPYC), summing to 14 min."]}}